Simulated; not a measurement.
{"formula": "Sr2Zr7O16", "space_group": "R-3", "property": "band gap under pressure", "method": {"name": "r²SCAN, from cells of slightly less and more volume with the shape and atoms relaxed, at 0 K", "program": "dft", "known_error": "In our tests of r²SCAN on nine mostly stiff crystals without moments, the gap's dE/d ln V was on average 1.0 eV from the measured one and its dE/dP 7 meV per GPa, though a soft crystal's error per GPa can be many times that."}, "notes": ["The remaining notes are on the crystal's structure and ground state.", "The gap in r²SCAN is typically 20 to 30% too narrow, by our tests."], "caution": "Some of these results are doubtful; see the notes after them.", "values": {"gap_slope_with_pressure_meV_per_GPa": null, "gap_slope_with_log_volume_eV": null, "least_direct_gap_slope_with_log_volume_eV": -2.77, "hydrostatic_bulk_modulus_GPa": 187}, "structure": {"cell": {"a": 6.417, "c": 26.834}, "sites": [["Sr", "6c", 0, 0, 0.3335], ["Zr", "3a", 0, 0, 0], ["Zr", "18f", 0.0016, 0.3715, 0.885], ["O", "6c", 0, 0, 0.2368], ["O", "6c", 0, 0, 0.4283], ["O", "18f", 0.0056, 0.2802, 0.9577], ["O", "18f", 0.0134, 0.2898, 0.1367]], "relaxed_in": "r²SCAN", "starting_structure": "a calculated one from the Materials Project"}, "ground_state": {"method": "r²SCAN", "program": "dft", "energy_above_hull_meV_per_atom": 0, "band_gap_eV": 4.58, "magnetic_order": "none"}, "notes_on_the_results": {"notes": ["With 2% less and more volume (steps of 0.02 in ln V), and the shape and atoms relaxed, the pressure changes by +3.91 and −3.58 GPa, which is a bulk modulus of 187 GPa. Each 1% of volume changes a by 0.35% and c by 0.31%.", "The r²SCAN gap changes by +42 meV when squeezed and by −53 meV when stretched. Those make no single slope. The squeezed side alone gives a dE/d ln V of −2.10 eV and the stretched side −2.64, and neither counts as a result.", "The least direct gap changes by +53 meV when squeezed and by −58 meV when stretched, so its dE/d ln V is −2.77 eV and its dE/dP is 14.8 meV per GPa."]}, "run_times": {"this_property": ["r²SCAN relaxation in a fixed cell, 5 runs (25 atoms, 196 k-points): from 14 s (2 steps) to 53 s (4 steps) on 16 vCPUs (AMD EPYC), summing to 2.8 min.", "r²SCAN single point with band energies, 3 runs (25 atoms, 32 k-points, bands at 38 k-points): 5 to 9 s each on 16 vCPUs (AMD EPYC), summing to 23 s.", "Together these used 51 vCPU-minutes."]}}